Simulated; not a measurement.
{"formula": "CdP4", "space_group": "P2_1/c", "property": "Bader charges", "method": {"name": "r²SCAN, with Bader's analysis of the density", "program": "our DFT code", "known_error": "In our tests on over 100 crystals, our DFT code's and VASP's mean charges of an element differed by 0.01 e in the median, and by about 0.3 e at most, in perchlorates, where our DFT code's match a calculation with all the electrons."}, "notes": ["Sites are numbered by element in the order of the structure's list, and are given only where an element's atoms differ by 0.05 e or more.", "A Bader charge is not an oxidation state: in a salt it's usually smaller, and in an alloy it also counts how the atoms share the space.", "Our own script averages the atoms' charges, and gives any maximum of the density on a bond between two like atoms of a non-metal or metalloid to those atoms."], "structure": {"cell": {"a": 5.289, "b": 5.176, "c": 7.66, "beta": 99.41}, "sites": [["Cd", "2a", 0, 0, 0], ["P", "4e", 0.2623, 0.2104, 0.7519], ["P", "4e", 0.3995, 0.602, 0.1003]], "relaxed_in": "r²SCAN", "starting_structure": "a measured one from the Crystallography Open Database"}, "values": {"mean_charges_e": {"Cd": 0.76, "P": -0.19}, "charges_of_unlike_sites_e": {"P1": -0.28, "P2": -0.09}, "mean_basin_volumes_Å3": {"Cd": 18.7, "P": 21.2}}, "ground_state": {"method": "r²SCAN", "program": "our DFT code", "energy_above_hull_meV_per_atom": 0, "magnetic_order": "none"}, "notes_on_the_results": {"notes": ["The remaining notes are on the crystal's structure and ground state.", "At its size, the gap in r²SCAN is typically 20 to 40% too narrow, by our tests, and can be under half the real one."]}, "run_times": {"this_property": ["Our DFT code, r²SCAN single point with Bader charges (10 atoms, 200 k-points): 17 s on 4 vCPUs (AMD EPYC)."]}}